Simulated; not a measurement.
{"formula": "CsSnI3", "space_group": "Pnma", "property": "relaxed structure and ground state", "method": {"name": "r²SCAN+D4", "program": "dft", "in_general": "The crystal is relaxed with density functional theory in a plane-wave PAW code, using r²SCAN+D4, with spin. That is r²SCAN, a meta-GGA functional, with the D4 correction for dispersion forces. DFT starts from a learned potential's guess (PET-MAD or PET-OMat) where that lies near the starting structure, and from the starting structure too where the guess goes far. A few collinear magnetic orders are tried wherever a moment survives, and the relaxation keeps the starting symmetry unless such an order lowers it. All this is at 0 K, for perfectly ordered crystals, without zero-point energy, spin–orbit coupling or a Hubbard U. D4 adds an attraction between pairs of atoms, whose strength goes by their elements, their numbers of neighbours and their estimated charges, and a term for triples. For many elements the pairs' strength can change abruptly with the number of neighbours, which put steps of up to 40 meV per atom in the energies of their measured crystals as we scaled the cells. Such steps turned up with Be, Na, Mg, K, Ca, Cr, Mn, Fe, Co, Ni, Rb, Sr, Tc, Ru, Pd, In, Sn, Cs, Ba, Eu, Re, Os, Tl and Pb, though seldom with some of them. Smaller ones, of up to about 7 meV per atom, also turned up with some of the other elements, most often Mo and W.", "caveats": ["Spin–orbit coupling, which is left out, may narrow this gap. In our tests on 207 iodides, pooled over methods from PBE and r²SCAN to hybrids and G₀W₀, it took 0.2 eV off the gap in the median, and up to 0.5.", "Two forms have this group. This is the black perovskite, and the yellow form is calculated apart."]}, "notes": ["The dispersion term of r²SCAN+D4 can change abruptly with an atom's number of neighbours. As we scaled measured crystals' cells, this put steps of up to 7 meV per atom in the energies of some with Sn, and of up to 5 meV per atom in the energies of some with Cs. We didn't check this crystal or its elements' references for such a step. One could make its cell and energy wrong."], "structure": {"cell": {"a": 8.838, "b": 12.373, "c": 8.488}, "sites": [["Cs", "4c", 0.0649, 0.25, 0.522], ["Sn", "4a", 0, 0, 0], ["I", "4c", -0.0003, 0.25, 0.0615], ["I", "8d", 0.2023, 0.531, 0.3011]], "relaxed_in": "r²SCAN+D4", "starting_structure": "a calculated one from the Materials Project", "before_relaxation": {"space_group": "Pnma", "cell": {"a": 8.678, "b": 12.624, "c": 8.73}, "sites": [["Cs", "4c", 0.005, 0.25, 0.4906], ["Sn", "4a", 0, 0, 0], ["I", "4c", 0.0004, 0.25, 0.0198], ["I", "8d", 0.2024, 0.5083, 0.2972]]}}, "values": {"volume_Å3_per_atom": 46.41, "density_g_per_cm3": 4.53, "formation_energy_eV_per_atom": -1.057, "band_gap_eV": 0.86, "least_direct_gap_eV": 0.86, "magnetic_order": "none"}, "notes_on_the_results": {"notes": ["Relaxed CsSnI₃: space group Pnma, 20 atoms in the primitive cell, 46.41 Å³ per atom, 4.53 g/cm³", "Neighbours: Cs has 9 I at 3.90 to 4.62 Å [1 more I at 5.05 Å]. Sn has 6 I (4 at 3.14 and 2 at 3.15 Å) [SnI₆ octahedron]. I1 has 2 Sn at 3.14 Å (161° apart) and 3 Cs (1 at 3.91, 1 at 3.95 and 1 at 4.62 Å). I2 has 2 Sn at 3.14 and 3.15 Å (154° apart) and 3 Cs (1 at 3.90, 1 at 4.13 and 1 at 4.15 Å).", "DFT ends in this structure both from the starting structure and from a learned potential's guess.", "Formation energy: −1.057 eV per atom, from bcc Cs (space group Im-3m), grey Sn (space group Fd-3m) and solid I₂ (space group Cmce).", "Magnetism: no moments survive from a start with parallel spins.", "Band gap (r²SCAN+D4): 0.86 eV, direct, at Γ. Spin–orbit coupling, which is left out, may narrow this gap. In our tests on 207 iodides, pooled over methods from PBE and r²SCAN to hybrids and G₀W₀, it took 0.2 eV off the gap in the median, and up to 0.5."]}, "run_times": {"this_calculation": ["r²SCAN+D4 single point, 2 runs (20 atoms, 18 k-points, spin-polarised): 2.4 to 2.5 min each on 4 vCPUs (Intel Xeon).", "r²SCAN+D4 relaxation, 3 runs (20 atoms): from 17 s (18 k-points, 6 steps) to 41 s (24 k-points, 5 steps) on 16 vCPUs, summing to 77 s.", "r²SCAN+D4 single point with band energies, 5 runs (20 atoms, 24 k-points): from 11 s (bands at 10 k-points) to 26 s (bands at 52 k-points) on 16 vCPUs, summing to 77 s.", "Together these used 60 vCPU-minutes."]}}